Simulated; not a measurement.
{"formula": "MgAgP", "space_group": "F-43m", "property": "effective masses", "method": {"name": "r²SCAN without spin–orbit coupling or phonons, as the bare bands' conductivity masses, averaged over each edge's carriers at 300 K", "program": "The DFT code and BoltzTraP2 26.3.1", "known_error": "In our tests against HSE06 with spin–orbit coupling, r²SCAN's mean masses were 8% off for the electrons of 12 semiconductors and 13% off for the holes of nine, which were mostly too light."}, "notes": ["The distance to the next band is the least at one k-point, among the states within 0.1 eV of the edge.", "A density-of-states mass gives the effective density of states at 300 K, and can lie under the conductivity mass where a band isn't parabolic.", "Spin–orbit coupling splits a degenerate valence top, and in our tests on nine cubic crystals made the holes' density-of-states mass 1.8 times lighter."], "caution": "The crystal's structure or ground state is in some doubt; see the notes after the results.", "values": {"electron_mass_mₑ": 0.077, "electron_density_of_states_mass_mₑ": 0.069, "effective_density_of_conduction_states_at_300_K_per_cm3": 4.5e+17, "conduction_bottom_at": "Γ", "distance_to_the_next_conduction_band_eV": 2.9, "hole_mass_mₑ": 0.42, "hole_density_of_states_mass_mₑ": 1.5, "effective_density_of_valence_states_at_300_K_per_cm3": 4.6e+19, "valence_top_at": "Γ", "distance_to_the_next_valence_band_eV": 0.0}, "structure": {"cell": {"a": 6.103}, "sites": [["Mg", "4a", 0, 0, 0], ["Ag", "4b", 0.5, 0.5, 0.5], ["P", "4c", 0.25, 0.25, 0.25]], "relaxed_in": "r²SCAN", "starting_structure": "a calculated one from the Alexandria database"}, "ground_state": {"method": "r²SCAN", "program": "dft", "energy_above_hull_meV_per_atom": 73, "magnetic_order": "none"}, "notes_on_the_results": {"notes": ["Three bands meet at the valence top, to within 5 meV.", "The remaining notes are on the crystal's structure and ground state.", "In r²SCAN, a gap as narrow as this crystal's is often half the real one, or less."]}, "run_times": {"this_property": ["r²SCAN single point with band energies, 7 runs (3 atoms, 7×7×7 k-mesh): from 4 s (bands at 1 k-point) to 9 s (bands at 253 k-points) on 4 vCPUs (AMD EPYC), summing to 48 s.", "BoltzTraP2, band interpolation and Boltzmann transport (3 atoms, 4 bands, 482 irreducible k-points): 39 s on 4 vCPUs (AMD EPYC).", "Together these used 5.8 vCPU-minutes."]}}